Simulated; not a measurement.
{"formula": "Zr3Ru4P4", "space_group": "Immm", "property": "electric field gradients and quadrupole couplings", "method": {"name": "r²SCAN", "program": "dft", "known_error": "In our tests on 74 crystals, 83 quadrupole couplings of various elements lay typically 10% from the measured ones, and within 25% four times in five, though small ones can be far off."}, "notes": ["The gradients are for atoms at rest. Vzz is the tensor's principal value of largest size. A coupling is the size of eQVzz/h, for the isotope's tabulated quadrupole moment Q (Stone, IAEA, INDC(NDS)-0833, 2021). A site's number counts its element's sites in the structure's order."], "caution": "Some of these results are doubtful; see the notes after them.", "structure": {"cell": {"a": 3.811, "b": 6.865, "c": 12.64}, "sites": [["Zr", "2a", 0, 0, 0], ["Zr", "4j", 0.5, 0, 0.3821], ["Ru", "8l", 0, 0.299, 0.3258], ["P", "4h", 0, 0.2083, 0.5], ["P", "4i", 0, 0, 0.2205]], "relaxed_in": "r²SCAN", "starting_structure": "a calculated one from the Alexandria database"}, "values": {"sites": {"Zr1": {"Vzz_1e21_V_per_m2": -5.54, "asymmetry": 0.64, "isotope": "91Zr", "quadrupole_coupling_size_MHz": 23.6, "highest_NQR_line_MHz": 6.62}, "Zr2": {"Vzz_1e21_V_per_m2": -3.22, "asymmetry": 0.37, "isotope": "91Zr", "quadrupole_coupling_size_MHz": 13.7, "highest_NQR_line_MHz": 4.01}, "Ru": {"Vzz_1e21_V_per_m2": 1.44, "asymmetry": 1.0, "isotope": "101Ru", "quadrupole_coupling_size_MHz": 16.0, "highest_NQR_line_MHz": 4.23}, "P1": {"Vzz_1e21_V_per_m2": -3.53, "asymmetry": 0.99}, "P2": {"Vzz_1e21_V_per_m2": -1.14, "asymmetry": 0.04}}}, "ground_state": {"method": "r²SCAN", "program": "dft", "energy_above_hull_meV_per_atom": 42, "magnetic_order": "none"}, "notes_on_the_results": {"notes": ["By Löwdin's projections, Ru's d orbitals hold 7.48 electrons, and dxy + dx²−y² − (dxz + dyz)/2 − dz² is +0.09, with z along the axis of Vzz. These counts move charge from anions to cations, so they compare only between sites with like neighbours, and to about 0.03 electron. A positive imbalance makes Vzz more positive, but uneven p orbitals, which aren't counted, often outweigh it.", "At Zr1, Zr2, P1 and P2, a coarser mesh of k-points may change the gradient by up to a quarter, or by 0.04 × 10²¹ V/m² where it is small.", "Where the asymmetry is near 1, Vzz's sign and axis say little."]}, "run_times": {"this_property": ["r²SCAN single point with electric field gradients (11 atoms, 1,280 k-points): 12 s on 16 vCPUs (AMD EPYC).", "r²SCAN single point with electric field gradients (11 atoms, 540 k-points): 21 s on 4 vCPUs (AMD EPYC).", "r²SCAN single point (11 atoms, 540 k-points): 28 s on 4 vCPUs (AMD EPYC).", "Together these used 6.5 vCPU-minutes."]}}